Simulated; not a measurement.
{"formula": "Sc2Zr4Sn3C3", "space_group": "C2/c", "property": "Bader charges", "method": {"name": "r²SCAN, with Bader's analysis of the density", "program": "our DFT code", "known_error": "In our tests on over 100 crystals, our DFT code's and VASP's mean charges of an element differed by 0.01 e in the median, and by about 0.3 e at most, in perchlorates, where our DFT code's match a calculation with all the electrons."}, "notes": ["A Bader charge is not an oxidation state: in a salt it's usually smaller, and in an alloy it also counts how the atoms share the space.", "Our own script averages the atoms' charges, and gives any maximum of the density on a bond between two like atoms of a non-metal or metalloid to those atoms.", "Electrons between the atoms, as in an electride, count as an atom's unless the density has a maximum there.", "The values leave out spin–orbit coupling."], "values": {"mean_charges_e": {"Sc": 1.59, "Zr": 1.64, "Sn": -1.01, "C": -2.23}, "mean_basin_volumes_Å3": {"Sc": 10.8, "Zr": 14.3, "Sn": 30.3, "C": 15.9}}, "structure": {"cell": {"a": 10.128, "b": 5.848, "c": 15.065, "beta": 102.99}, "sites": [["Sc", "8f", 0.0535, 0.0818, 0.9159], ["Zr", "8f", 0.1111, 0.4135, 0.0833], ["Zr", "8f", 0.2238, 0.4182, 0.4167], ["Sn", "4e", 0, 0.5831, 0.25], ["Sn", "8f", 0.1668, 0.0833, 0.2506], ["C", "4c", 0.25, 0.25, 0], ["C", "8f", 0.0849, 0.2546, 0.5]], "relaxed_in": "r²SCAN", "starting_structure": "a calculated one from the Open Quantum Materials Database"}, "ground_state": {"method": "r²SCAN", "program": "our DFT code", "energy_above_hull_meV_per_atom": 13, "magnetic_order": "none"}, "run_times": {"this_property": ["Our DFT code, r²SCAN single point with Bader charges (24 atoms, 225 k-points): 43 s on 16 vCPUs (Intel Xeon)."]}}